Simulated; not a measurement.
{"step": "CFO* → CO* + F*", "face": "Ir(100)", "about": "Part of a network of reactions for the thermal atomic layer deposition of Ir on itself. The slab was cut from the crystal at rev-vdW-DF2's lattice (a = 3.859 Å), and is 7.7 Å thick, with its lowest 60% of atoms held. In rev-vdW-DF2 its surface energy is 22% above that of the lowest face that was tried, (111). In rev-vdW-DF2's tests of this slab with Cl, CO and an adatom, a finer k-mesh than the energies' moved an energy of adsorption by up to 0.009 eV (0.5%), a wider cell (where the site was the same) by 0.02 eV (0.9%), and more held layers by 0.06 eV (3.3%), where the percentages are of those energies' mean size. This face is as it was cut. A real clean Ir(100) takes on a denser, nearly hexagonal top layer, which many adsorbates undo, and which wasn't calculated.", "method": "Plane-wave PAW DFT in our DFT code. rev-vdW-DF2 made the structures and vibrations, from starts that learned potentials proposed, and r²SCAN+rVV10, optB88-vdW and RPBE are single points on those structures. optB88-vdW is close kin to rev-vdW-DF2, so their agreement shows little, and RPBE has no dispersion, so it binds large fragments too weakly. A star marks what is adsorbed. Each fragment is alone in its cell on a clean face, where a film that grows is crowded and rough. Energies are electronic, with no zero-point energy unless they say so. The slab is Ir80, with its lowest 48 atoms held, in a cell of 1.19 nm² by 25 Å, with a dipole correction. Its k-mesh is 2×2 shifted for structures and 3×3 shifted for energies, which are extrapolated from a Gaussian smearing of 0.2 eV. Each energy had a search for lower electronic states. rev-vdW-DF2's also tested for a magnet, and the other methods have spin only where it found one. Wavenumbers are with the slab held still, so by the reduced mass the stretch of a bond to one of its atoms is too low, by up to about half where that atom is much the lighter. Reactants and products are each at their lowest found, and apart, from runs that aren't among those timed here. Atoms count as bonded within 1.22 times the sum of their covalent radii plus 0.1 Å, and hollows of different stacking aren't told apart.", "search": "The learned potential PET-MAD began 18 scans and 40 guesses with the bonds half made, and refined the lowest, which it also tried at 24 other places. Another learned potential climbed from 32 copies of the lowest tops. DFT tried 2 of the lowest paths, and a lower one may exist. Moves between sites and conformers are taken to be faster than the step. One calculator jumped between all these structures, which is the likely cause of any warning on its trajectory's energy.", "known_errors": ["Against 15 barriers of small molecules on Ru, Rh, Ir and NiAl, derived from measurements (three are those of functionals that match molecular beams, one of them RPBE), the mean absolute error was 0.41 eV (46% of the mean size) in rev-vdW-DF2, 0.50 (55%) in r²SCAN+rVV10, 0.35 (39%) in optB88-vdW and 0.16 (18%) in RPBE. On average rev-vdW-DF2 put the 7 from the gas 0.56 eV (77%) too low, the 5 splittings on the surface 0.29 eV (31%) too low and the 3 recombinations 0.28 eV (22%) too high. In rev-vdW-DF2, 29 differences between them of over 0.2 eV (0.87 on average) were 58% off, and 86% had the right sign. So rev-vdW-DF2 missed our pass mark (0.2 eV and 25%, with differences under 50% off and 85% right in sign). RPBE met it. Trends between faces are barely tested. No measured case had a halogen, a precursor or a large ligand, or was on Mo or a silicide.", "A random 162 steps were searched again on PET-MAD alone, about three times as hard and from another seed. In rev-vdW-DF2 its top was over 0.1 eV lower (about 14% of a typical barrier) in 24, and that much higher in 11. Only 10 of the lower ones were converged saddles that lead to the products, and those were at most 0.5 eV lower.", "As a test of the program alone, VASP made r²SCAN+rVV10 single points on the same structures for 1099 steps of smaller fragments without spin. Its barriers differed from our DFT code's by a mean 0.004 eV (0.6% of their mean size), and by at most 0.03."], "outcome": "The top is a saddle that was converged on DFT's forces, with a negative curvature along its mode. DFT relaxations from its two sides gave the structures before and after it. Those could stop at 0.05 eV/Å, so either may be a shelf and no true minimum.", "top_above_the_reactants_eV": {"rev-vdW-DF2": 0.42, "r²SCAN+rVV10": 0.49, "optB88-vdW": 0.38, "RPBE": 0.3, "range": "0.19 eV, 48% of their mean size (0.11 eV without RPBE)"}, "reaction_energy_eV": {"rev-vdW-DF2": -0.74, "r²SCAN+rVV10": -0.86, "optB88-vdW": -0.81, "RPBE": -0.81, "range": "0.12 eV, 15% of their mean size (0.12 eV without RPBE)", "signs": "agree"}, "rates": {"about": "By transition-state theory, at kT/h over the highest in free energy of the top and the two sides, with no tunnelling, diffusion or count of equivalent paths. Where two fragments meet, a constant is per site, and is to be multiplied by both coverages. The adsorbate's atoms vibrate harmonically on a rigid slab, with imaginary modes and those under 50 cm⁻¹ raised to that, which understates the entropy of what is loosely bound.", "°C": [200, 300, 400], "forward": {"rev-vdW-DF2_zero_point_change_to_the_top_eV": -0.03, "rev-vdW-DF2_prefactor_over_the_top_at_300_°C_per_s": "1.3e+13", "log10_rate_constant_per_s": {"rev-vdW-DF2": [9.0, 9.7, 10.3], "r²SCAN+rVV10": [8.2, 9.1, 9.7], "optB88-vdW": [9.4, 10.1, 10.6], "RPBE": [10.2, 10.7, 11.1], "range": [2.0, 1.6, 1.4], "range_without_RPBE": [1.2, 1.0, 0.9]}}, "backward": {"rev-vdW-DF2_zero_point_change_to_the_top_eV": 0.0, "rev-vdW-DF2_prefactor_over_the_top_at_300_°C_per_s": "1.9e+12", "log10_rate_constant_per_s": {"rev-vdW-DF2": [0.0, 2.1, 3.6], "r²SCAN+rVV10": [-2.1, 0.4, 2.1], "optB88-vdW": [-0.4, 1.8, 3.3], "RPBE": [0.3, 2.4, 3.9], "range": [2.4, 2.0, 1.8], "range_without_RPBE": [2.1, 1.7, 1.5]}}}, "in_rev-vdW-DF2": {"apart": {"CFO*": "O to 1 Ir; C to 1 Ir", "CO*": "C to 1 Ir", "F*": "F to 2 Ir"}, "along_the_path": {"before": {"eV_against_the_top_on_the_structures_mesh": -0.41, "parting_C2–F3_Å": 1.34, "bonded": "O to 1 Ir; C to 1 Ir"}, "top": {"eV_against_the_top_on_the_structures_mesh": 0.0, "parting_C2–F3_Å": 1.46, "bonded": "C to 1 Ir"}, "after": {"eV_against_the_top_on_the_structures_mesh": -1.02, "parting_C2–F3_Å": 2.88, "bonded": "C to 1 Ir; F to 1 Ir"}}, "at_the_top": {"bonds_to_the_slab_Å": {"C2–Ir(s)": [2.01]}, "own_bonds_Å": {"O1–C2": 1.18, "C2–F3": 1.46}, "bader_charge_e": -0.37, "bader_charges_e": {"O1": -1.09, "C2": 1.3, "F3": -0.58}, "work_function_eV": {"clean": 5.81, "with_it": 6.24}, "d_band_centre_of_the_bonded_atoms_when_clean_eV": -2.02, "largest_move_of_a_slab_atom_Å": 0.08, "wavenumbers_cm-1": "53i 44 68 228 294 487 527 735 1781", "structure_Å": "O1 0.00 0.00 2.97; C2 0.00 0.77 2.07; F3 0.00 2.18 2.41; Ir(s) -0.01 0.52 0.07"}}, "run_times": ["a search for a fragment's poses with the learned potential PET-MAD (83 atoms): 445 s on 16 vCPUs (AMD EPYC).", "a search for a step's saddles with the learned potential PET-MAD (83 atoms): 1,349 s on 16 vCPUs (Intel Xeon).", "rev-vdW-DF2 search for a saddle and its ends in our DFT code, with the learned potential PET-MAD choosing the steps (83 atoms): 1,356 s on 16 vCPUs (Intel Xeon).", "rev-vdW-DF2 relaxation of a slab in our DFT code (80 atoms): 58 s on 16 vCPUs (Intel Xeon).", "rev-vdW-DF2 single point on a slab in our DFT code, with a search for lower electronic states, 3 runs (80 to 83 atoms): 29 to 641 s each on 16 vCPUs (AMD EPYC).", "r²SCAN+rVV10 single point on a slab in our DFT code, with a search for lower electronic states, 2 runs (80 to 83 atoms): 193 to 243 s each on 16 vCPUs (AMD EPYC).", "optB88-vdW single point on a slab in our DFT code, with a search for lower electronic states, 2 runs (80 to 83 atoms): 49 to 100 s each on 16 vCPUs (AMD EPYC).", "RPBE single point on a slab in our DFT code, with a search for lower electronic states, 2 runs (80 to 83 atoms): 56 to 152 s each on 16 vCPUs (AMD EPYC, Intel Xeon).", "searches for saddles and their ends with a learned potential, and not DFT (83 atoms): 17 s on one shared H100.", "rev-vdW-DF2 force constants of an adsorbate by finite differences in our DFT code (83 atoms): 833 s on 16 vCPUs (Intel Xeon)."]}